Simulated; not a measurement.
{"formula": "NaEuP3O9", "space_group": "P-1", "property": "refractive index and optical absorption", "method": {"name": "r²SCAN by independent particles, moved to HSE06's gap, without excitons, local fields, phonons or spin–orbit coupling", "program": "dft", "known_error": "We have no test on magnets, and in our tests on 54 other crystals with direct gaps over 1.2 eV, it missed the refractive index measured below the gap by 3% on average."}, "notes": ["The onsets share the error of HSE06's gap. In our tests on three rock-salt chalcogenides of divalent europium, HSE06's gap was 1 to 1.5 eV narrower than the measured one, and we have no test on its other compounds.", "The remaining notes are on the crystal's structure and ground state.", "r²SCAN can make the volume of a compound of divalent Eu 5% too small.", "r²SCAN puts europium's filled 4f states too high, so the real gap may be much wider than r²SCAN's.", "r²SCAN can choose the wrong magnetic order, or give one to a crystal that really has none."], "caution": "Some of these results are doubtful; see the notes after them.", "values": {"refractive_index_at_long_wavelengths": 1.58, "electronic_permittivity": 2.51, "refractive_index_at_589_nm": 1.6, "refractive_index_at_589_nm_by_polarisation": {"at 29° from a": 1.58, "at 34° from c": 1.6, "at 35° from b": 1.61}, "birefringence_at_long_wavelengths": 0.028, "birefringence_at_589_nm": 0.03, "abbe_number": 56, "onset_of_direct_absorption_at_1_per_μm_eV": 4.48, "onset_above_band_gap_eV": 1.49, "onset_of_direct_absorption_at_10_per_μm_eV": 10.2, "direct_absorption_at_589_nm_per_μm": 0, "efficiency_of_an_ideal_solar_cell_0.5_μm_thick_by_direct_absorption_percent": 0.4}, "structure": {"cell": {"a": 6.823, "b": 7.146, "c": 7.731, "alpha": 83.93, "beta": 80.53, "gamma": 83.03}, "sites": [["Na", "2i", 0.0349, 0.1289, 0.1556], ["Eu", "2i", 0.4891, 0.7691, 0.8589], ["P", "2i", 0.1039, 0.6182, 0.2237], ["P", "2i", 0.2986, 0.8354, 0.4447], ["P", "2i", 0.3333, 0.2888, 0.7708], ["O", "2i", 0.1306, 0.3548, 0.6985], ["O", "2i", 0.1474, 0.7645, 0.0731], ["O", "2i", 0.1623, 0.4146, 0.1998], ["O", "2i", 0.1908, 0.6675, 0.392], ["O", "2i", 0.247, 0.8432, 0.6383], ["O", "2i", 0.2706, 0.009, 0.3234], ["O", "2i", 0.3178, 0.1147, 0.8978], ["O", "2i", 0.4155, 0.444, 0.8419], ["O", "2i", 0.4672, 0.2445, 0.5863]], "relaxed_in": "r²SCAN", "starting_structure": "a guess, made by putting other elements into another crystal's structure, and relaxing or resizing it with learned potentials"}, "ground_state": {"method": "r²SCAN", "program": "dft", "energy_above_hull_meV_per_atom": 15, "magnetic_order": "ferromagnetic", "kind_of_order_is_decided_in_this_method": false}, "notes_on_the_results": {"notes": ["Every transition is moved up by 2.24 eV, which makes the least direct gap 2.99 eV, as in HSE06. That is also its band gap.", "The transition across r²SCAN's least direct gap, at Γ, is forbidden or nearly so: its Kane energy 2|p|²/m is under 0.01 eV. No transition at that point up to 3.0 eV higher has a mean Kane energy of 1 eV.", "Direct absorption that is under 1 per μm, but can still matter in a thick piece, begins at the least direct gap of 2.99 eV.", "Some polarisation reaches 1 per μm at 4.44 eV, and at 4.52 eV all of them do, a spread of 0.08 eV. The first polarisation lies at 34° from c and the last at 12° from a, 86° apart.", "Up to 10 eV, the mean ε₂, smoothed by 0.1 eV, has peaks of 0.50 at 4.8 eV and 0.42 at 5.4 eV.", "Sunlight (AM1.5G) offers 1.9 mA/cm² above the band gap of 2.99 eV, of which a film 500 nm thick on a mirror, with no reflection at its front, absorbs 0.2. With only the radiative loss of a perfect absorber with that gap, a film's efficiency would be 0.4%. That is as uncertain as the absorption near the edge.", "The shift exceeds the gap that it corrects, so the strength of the absorption near the edge is uncertain. Where that absorption is strong, the index is uncertain too, even at long wavelengths. In a magnet one shift for all transitions is crude, and those within an ion's own shell, which colour many such crystals, are missing. r²SCAN misplaces the f levels of Eu, so the transitions from or to them are unreliable.", "The remaining notes are on the crystal's structure and ground state.", "Going by its formulas, the lowest mixture of competing phases holds more trivalent Eu than the crystal does. r²SCAN binds that ion too weakly, and so puts the crystal too low against that mixture.", "The magnetic order is undecided, since the lowest states are too close to rank with confidence.", "The gap depends on the order: in r²SCAN and on the same k-points, another state, with opposed spins and no net moment, has a gap that is 0.08 eV wider."]}, "run_times": {"this_property": ["HSE06 single point with band energies (28 atoms, 3×3×3 k-mesh, bands at 7 k-points, spin-polarised): 49 s on 16 vCPUs (Intel Xeon).", "r²SCAN single point with independent-particle optics (28 atoms, 120 k-points, 60-point k-mesh for the optics, 207 bands, k·p interpolation between the k-points, spin-polarised): 3.2 min on 16 vCPUs (Intel Xeon).", "r²SCAN single point with independent-particle optics (28 atoms, 120 k-points, 1 k-point for the optics, 60 empty bands, spin-polarised): 2.7 min on 16 vCPUs (Intel Xeon).", "Together these used 1.8 vCPU-hours."]}}